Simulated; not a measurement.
{"formula": "Ca2ZrWO6", "space_group": "P2_1/c", "property": "altermagnetism and spin splitting", "method": {"name": "r²SCAN+U (U = 3 eV on W)", "program": "dft", "known_error": "Its classing of a given order agreed with a second analysis for all 137 antiferromagnets in our tests, so it is as sure as the calculated order and structure."}, "notes": ["These values belong to the calculated collinear order, which may well not be the real one, and another order would have others.", "The values leave out spin–orbit coupling.", "The remaining notes are on the crystal's structure and ground state.", "The gap in r²SCAN+U may be too narrow, but a U on Mo or W can also open a gap in a crystal that is really a metal.", "The magnetic orders were compared without spin–orbit coupling, which is strong on W, and can change which is lowest.", "r²SCAN+U can choose the wrong magnetic order, or give one to a crystal that really has none."], "caution": "The crystal's structure or ground state is in some doubt; see the notes after the results.", "values": {"is_altermagnet": false, "largest_spin_moment_within_a_sphere_μB": 0.91, "best_other_order_less_best_altermagnet_meV_per_magnetic_atom": -7.8}, "structure": {"cell": {"a": 5.548, "b": 5.719, "c": 9.645, "beta": 125.19}, "sites": [["Ca", "4e", 0.2659, 0.0528, 0.7493], ["Zr", "2a", 0, 0, 0], ["W", "2d", 0.5, 0, 0.5], ["O", "4e", 0.1521, 0.0355, 0.2552], ["O", "4e", 0.2545, 0.7051, 0.0562], ["O", "4e", 0.3591, 0.2092, 0.0541]], "relaxed_in": "r²SCAN+U (U = 3 eV on W)", "starting_structure": "a guess, made by putting other elements into a known structure and scaling its cell"}, "ground_state": {"method": "r²SCAN+U", "program": "dft", "energy_above_hull_meV_per_atom": 57, "magnetic_order": "antiferromagnetic"}, "notes_on_the_results": {"notes": ["In the calculated order, spins are parallel out to 5.55 Å, and opposed in half of the W–W pairs at 5.60 Å and in all at 5.72 Å. The real crystal's pattern can be another.", "It isn't an altermagnet, since a translation takes one spin's atoms to the other's, which makes the two spins' bands the same at every k-point. Of the orders that were searched, the best altermagnet lies 7.8 meV per W higher. That compares the best order of each sort on the structure and k-points of the search's rougher runs, and so leaves out what each gains by relaxing.", "The remaining notes are on the crystal's structure and ground state.", "The lowest calculated mixture of competing phases rests on the fitted energy of W, with which that metal's compounds are usually off by 0.1 eV for each of its atoms, and seldom by over 0.3. Alloys and other metal-rich compounds of W are left out in r²SCAN+U, and one of them might lower the mixture."]}}